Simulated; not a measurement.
{"fragment": "HCl", "formula": "HCl", "covered_by": "N*, 6 in the cell, or 5.4 a nm²", "face": "CoSi₂(111)", "about": "Part of a network of reactions for the thermal atomic layer deposition of CoSi2 on itself. The slab was cut from the crystal at rev-vdW-DF2's lattice (a = 5.349 Å), and is 10.7 Å thick, with its lowest 50% of atoms held and Si outermost. In rev-vdW-DF2 it had the lowest surface energy of 18 endings of 9 low-index faces that aren't polar, each in its smallest cell, at chemical potentials midway between those of the film's equilibria with its two neighbouring solids. In rev-vdW-DF2's tests of this slab with Cl, CO and an adatom, a finer k-mesh than the energies' moved an energy of adsorption by up to 0.02 eV (1.6%), a wider cell (where the site was the same) by 0.01 eV (1.2%), and more held layers by 0.09 eV (7.5%), where the percentages are of those energies' mean size.", "method": "Plane-wave PAW DFT in our DFT code. rev-vdW-DF2 made the structures and vibrations, from starts that learned potentials proposed, and r²SCAN+rVV10, optB88-vdW and RPBE are single points on those structures. optB88-vdW is close kin to rev-vdW-DF2, so their agreement shows little. RPBE has no dispersion, so it binds large fragments too weakly, to the slab and to each other. A star marks what is adsorbed. Energies are electronic, with no zero-point energy unless they say so. PET-MAD ran with D3 dispersion. The slab is Co36Si72, with its lowest 54 atoms held, in a cell of 1.12 nm² by 27.5 Å, with a dipole correction. Its k-mesh is 2×2 shifted for structures and 3×3 shifted for energies, which are extrapolated from a Gaussian smearing of 0.2 eV. Each energy had a search for lower electronic states. rev-vdW-DF2's also tested for a magnet, and the other methods have spin only where it found one. In a bond or a structure the slab's atoms are marked (s) and the layer's (l), and z is from the slab's highest atom under the layer alone. Atoms count as bonded within 1.22 times the sum of their covalent radii plus 0.1 Å, and hollows of different stacking aren't told apart. Wavenumbers are with the slab held still, so by the reduced mass the stretch of a bond to one of its atoms is too low, by up to about half where that atom is much the lighter. The layer is held still too, so the stretch of a heavy atom's bond to one of its light atoms can be several times too low. The layer's copies are spectators, and whatever the equation names is added to them. Every structure has that same count, which stay whole on the slab but are arranged anew, and its energy is taken against the layer alone, as its own search arranged it, which needn't be the lowest way. What is added can squeeze the spectators into the rest of a small cell, which can cost more than on a wide face at this coverage. Only a metal atom that is added, bare or in a complex, may bond to spectators, and not if one of its ligands is their like. Any other bond to one counts as another species, and so as another step. Whether such a layer would form, or last at a process's temperature, isn't tested here.", "the_layer_alone_in_rev-vdW-DF2": {"copies_by_their_bonds": {"N to 1 Co and 2 Si": 4, "N to 2 Co and 2 Si": 1, "N to 1 Co and 3 Si": 1}, "copies_under_a_slab_atom": 1, "it_rebuilds_the_face": "It moves atoms of the slab by up to about 1.5 Å."}, "known_errors": ["Against 9 binding energies of H, O and small molecules on Ru, Rh and Ir, derived from measurements, the mean absolute error was 0.33 eV (29% of the mean size) in rev-vdW-DF2, 0.49 (43%) in r²SCAN+rVV10, 0.33 (29%) in optB88-vdW and 0.29 (25%) in RPBE. In rev-vdW-DF2, all of them were too strong. RPBE's error is mostly that of NH₃ and two alkanes, which it binds too weakly or not at all. In rev-vdW-DF2, 7 differences between them of over 0.2 eV (0.61 on average) were 25% off, and 100% had the right sign. So rev-vdW-DF2 missed our pass mark (0.2 eV and 25%, with differences under 50% off and 85% right in sign). Trends between faces are barely tested. No measured case had a halogen, a precursor or a large ligand, or was on Mo or a compound.", "That check is of clean faces. Among spectators only two values were checked, water's binding among O on Ru and CO's barrier to burning among O on Rh (with 0.44 of a layer, against the measured 0.5), and the mean absolute error was 0.18 eV (20% of the mean size) in rev-vdW-DF2, 0.33 (37%) in r²SCAN+rVV10, 0.18 (21%) in optB88-vdW and 0.27 (30%) in RPBE. These are too few for a pass.", "A lower arrangement may exist. A fragment that is no step's reactant has seldom had such a start.", "Of 161 random states and tops on covered faces, a search twice as long from another seed found one lower by over 0.1 eV for 29 (18%), by 1.12 eV at most, and only a higher one for 25. It found one for 1 of the 2 that had none.", "In 14 random cases with no spin in the narrower cells, VASP's r²SCAN+rVV10 gave the saddles' heights over their two ends within 0.008 eV of this program's on average (1.0% of their mean size), and 0.04 eV at worst."], "search": "The learned potential PET-MAD relaxed 121 starts, and then 64 changes to the lowest. Some were set aside, as it bonded to a spectator (48 starts); it broke up (12 starts); one of the slab's atoms left its site (8 starts). Another learned potential relaxed the lowest again. DFT relaxed 6 of the proposed structures. The given state is from one that was taken from the path of a step.", "reaction": "HCl(g) → HCl*", "its_energy_eV": {"covered": {"rev-vdW-DF2": -0.23, "r²SCAN+rVV10": -0.23, "optB88-vdW": -0.26, "RPBE": 0.01, "range": "0.27 eV, 148% of their mean size (0.03 eV without RPBE)", "signs": "too near zero to tell"}, "clean": {"rev-vdW-DF2": -0.22, "r²SCAN+rVV10": -0.22, "optB88-vdW": -0.25, "RPBE": 0.0}}, "in_rev-vdW-DF2": {"bonded": "it lies clear of the slab", "bonded_on_the_clean_face": "no bond to the slab", "bonds_to_the_slab_Å": "none, and the nearest contact is 2.67 Å", "own_bonds_Å": {"Cl1–H2": 1.31}, "bader_charge_e": -0.08, "bader_charges_e": {"Cl1": -0.33, "H2": 0.26}, "work_function_eV": {"the_layer_alone": 5.05, "with_it": 5.38}, "wavenumbers_cm-1": "13 15 62 268 281 2511", "to_the_nearest_spectators_Å": ["Cl1–N(l) 4.65", "Cl1–N(l) 5.13", "Cl1–N(l) 5.36"], "structure_Å": "Cl1 0.00 0.00 2.31; H2 0.16 0.02 1.01; N(l) -0.90 -3.99 0.09; N(l) 3.33 3.27 0.19; N(l) 4.83 0.78 0.10"}, "doubts": ["Some of these results are doubtful; see the notes after them."], "notes_on_the_results": {"doubts": ["HCl*, with the layer, moves an atom of the slab by about 1.73 Å, so it doesn't simply lie on the face as that was cut.", "In rev-vdW-DF2 5 of 6 starts of HCl* didn't stay as they were. The lowest of those became Cl* + H*, 1.22 eV below the given state, which may be short-lived.", "The layer itself may not last. In rev-vdW-DF2 a structure of it in which one of the slab's atoms left its site lay 0.71 eV lower, and was set aside."]}, "run_times": ["a search for a fragment's layers with the learned potential PET-MAD (126 atoms): 3,873 s on 16 vCPUs (AMD EPYC).", "anneals by molecular dynamics, and relaxations with a learned potential, and not DFT (114 atoms): 159 s on one shared H100.", "relaxations with a learned potential, and not DFT, 2 runs (114 to 116 atoms): 2 to 3 s each on one shared H100.", "rev-vdW-DF2 relaxation of a slab in our DFT code, 11 runs (114 to 116 atoms): 102 to 499 s each on 16 vCPUs (AMD EPYC, Intel Xeon).", "rev-vdW-DF2 single point on a slab in our DFT code, with a search for lower electronic states, 6 runs (114 to 116 atoms): 54 to 422 s each on 16 vCPUs (AMD EPYC, Intel Xeon).", "a search for a fragment's poses with the learned potential PET-MAD (110 atoms): 267 s on 16 vCPUs (AMD EPYC).", "a search for a fragment's poses among spectators with the learned potential PET-MAD (116 atoms): 874 s on 16 vCPUs (AMD EPYC).", "r²SCAN+rVV10 single point on a slab in our DFT code, with a search for lower electronic states, 3 runs (114 to 116 atoms): 145 to 607 s each on 16 vCPUs (AMD EPYC, Intel Xeon).", "optB88-vdW single point on a slab in our DFT code, with a search for lower electronic states, 3 runs (114 to 116 atoms): 48 to 159 s each on 16 vCPUs (AMD EPYC, Intel Xeon).", "RPBE single point on a slab in our DFT code, with a search for lower electronic states, 3 runs (114 to 116 atoms): 45 to 74 s each on 16 vCPUs (AMD EPYC, Intel Xeon).", "rev-vdW-DF2 force constants of an adsorbate by finite differences in our DFT code (116 atoms): 160 s on 16 vCPUs (AMD EPYC)."]}